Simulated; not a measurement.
{"material": "amorphous SiO₂/largely crystalline HfO₂ with an oxide layer of 75% La and 25% Lu", "family": "dipole layers between amorphous silica and largely crystalline hafnia", "design": {"dopant": "Lu", "codopant": "La", "share": 75}, "added_cations_1e14_per_cm2": {"La": 5.44, "Lu": 1.81}, "method": "Learned potentials made this structure. NEP89 quenched the two films, and PET-MAD relaxed them, and then, with every mass set to 25 u, melted the middle of the stack at 5000 K, held it at 3200 K for 4.5 ps, cooled it to 1400 K in 9 ps and then to 100 K, and relaxed it. r²SCAN at 500 eV (PAW, Γ point, dipole correction) then relaxed it for up to 12 steps, towards 0.12 eV/Å. Atoms tagged 0 stayed where the potentials put them, and those tagged 2 moved as one body. The undoped stacks' and crystalline oxides' values were calculated beforehand in the DFT code, with the same PAW files. A threshold shift is the vacuum step of a blank, which is the same stack with a layer of HfO₂, less this stack's.", "check_against_measurements": "This method missed its check: for six elements, differences between mean shifts were 0.32 V off, where 0.25 was allowed and predicting no change gives 0.44. That supports a large change's direction, and not its size. The other quantities are unchecked. No measured shift was compared for Lu.", "limits": "There is no silicon channel, gate metal or fixed charge, and the layer was put at the interface by hand. The potentials have no explicit long-range electrostatics. PET-MAD's energies favour large dipoles more than r²SCAN's do, so it probably exaggerates differences between layers. The slab's free faces can set its gap. The melt's height is fixed by an assumed volume for each oxide, which the added thickness mostly repeats.", "note": "This is one small glass. Its step scatters from glass to glass by 0.6 to 1.2 V, depending on the layer, so only the mean of many is a prediction. A state's shares are as the DFT code divides it among the atoms, and another division would give other shares.", "zero_of_the_shifts": "The blank only adds HfO₂ to HfO₂, which should shift nothing, yet its vacuum step lies 0.26 ± 0.05 V from that of the stack with no layer, for an unknown cause. So the zero of these shifts is unsure by about that much, and those from the blank were mostly more negative than the measured ones.", "threshold_shift_of_all_cells_V": {"mean": -0.518, "standard_error": 0.065, "cells": 128, "mean_from_the_stack_with_no_layer": -0.254}, "r2SCAN": {"vacuum_step_hafnia_less_silica_eV": -1.039, "slab_gap_eV": 4.16, "highest_filled_state_shares": {"O": 0.95, "Si": 0.0, "Hf": 0.04, "Lu": 0.0, "La": 0.0}, "lowest_empty_state_shares": {"O": 0.41, "Si": 0.0, "Hf": 0.34, "Lu": 0.0, "La": 0.24}, "threshold_shift_V": -0.251, "largest_force_left_eV_per_angstrom": 0.117, "dopants": {"La": {"effective_coordination_number": 5.78, "oxygen_bond_angstrom": 2.476, "share_of_its_oxygens_on_Si": 0.43, "share_of_its_oxygens_on_Hf": 0.63}, "Lu": {"effective_coordination_number": 5.62, "oxygen_bond_angstrom": 2.221, "share_of_its_oxygens_on_Si": 0.5, "share_of_its_oxygens_on_Hf": 0.5}}, "Si_O_Si_bridges": 41, "oxygens_on_one_Si": 14, "O_O_bonds": 0}, "structure_from_the_learned_potentials": {"cell_angstrom": [10.5, 10.5, 30.0], "elements": "O Si O Si O O O Si Si Si Si O O O O O O O Si O O O O O O O O Si Si O O O Si Si Si Si O O O O O Si O Si Si O O Si O O O Si Si Si O O Si O O O O O O O O O O Si Si O O Si O O O Hf Hf O O O O Hf Hf O O Hf O O O Hf Hf O Hf O O O O O O Hf Hf Hf O Hf Hf O O O O O O O O O Hf Hf Hf O O O O Hf Hf O O O Hf O O Hf O Hf Hf O Hf O O O O Hf O O O O O O Lu O La O O La La O La La O Lu O O O O O La", "tags": "00011100100010000111001100100010110000110000111000011111110011111011111012211122112222122111112111222211121111111112222122222211112121212212222211111111111111111111", "positions_angstrom": [[5.39, 8.342, 6.056], [2.246, 3.444, 6.14], [2.34, 6.485, 8.124], [3.636, 8.95, 11.046], [7.677, 2.906, 10.717], [8.765, 0.577, 14.824], [1.194, 2.421, 5.422], [0.856, 8.887, 6.638], [7.665, 4.471, 10.336], [4.861, 2.137, 6.754], [2.404, 6.354, 6.495], [0.125, 1.775, 7.747], [6.307, 6.861, 13.306], [1.341, 10.381, 6.201], [5.27, 7.155, 8.371], [6.27, 3.005, 6.766], [5.158, 4.375, 8.614], [3.066, 3.988, 9.995], [0.342, 0.608, 11.085], [6.631, 4.388, 14.204], [3.773, 2.955, 5.847], [7.704, 4.504, 8.65], [8.971, 5.275, 10.811], [0.858, 4.705, 11.867], [3.962, 6.274, 6.126], [1.108, 8.76, 8.236], [2.701, 8.008, 10.102], [6.443, 4.4, 7.619], [5.823, 9.786, 6.669], [7.312, 9.922, 6.081], [7.602, 0.29, 10.639], [1.628, 7.661, 5.9], [9.338, 10.459, 16.25], [8.009, 1.573, 11.526], [0.986, 2.712, 8.727], [5.941, 8.342, 9.227], [6.418, 5.698, 6.627], [5.719, 9.681, 8.298], [3.38, 0.037, 10.785], [7.197, 9.346, 13.635], [4.353, 1.982, 8.305], [0.433, 1.247, 6.244], [5.031, 0.62, 6.196], [8.786, 10.09, 6.633], [7.267, 0.372, 14.184], [5.145, 8.498, 10.617], [4.508, 4.877, 12.959], [1.553, 7.498, 9.137], [9.752, 8.802, 6.37], [9.444, 0.815, 5.781], [1.853, 4.984, 5.804], [3.824, 1.371, 11.681], [0.033, 5.05, 10.53], [6.085, 5.282, 12.955], [1.176, 0.23, 12.419], [9.639, 1.586, 11.774], [6.308, 8.14, 14.294], [4.826, 2.29, 10.745], [0.121, 3.906, 9.374], [8.699, 10.322, 8.249], [7.567, 8.385, 9.599], [6.519, 5.097, 11.342], [4.508, 0.633, 12.963], [0.583, 6.535, 10.0], [1.135, 1.594, 10.005], [2.088, 3.343, 7.738], [2.868, 2.461, 12.476], [8.481, 9.766, 9.737], [4.324, 3.179, 9.427], [9.986, 9.837, 10.43], [4.838, 8.763, 14.609], [5.295, 6.881, 6.769], [6.129, 5.899, 18.905], [7.812, 0.593, 24.574], [7.484, 9.343, 22.76], [7.394, 5.741, 20.478], [9.182, 7.383, 17.652], [0.808, 7.639, 20.897], [10.253, 0.598, 24.523], [4.955, 9.35, 22.564], [2.684, 1.222, 15.069], [2.172, 0.611, 16.97], [1.121, 4.093, 23.049], [2.561, 4.092, 24.576], [5.002, 7.598, 24.522], [8.958, 5.843, 24.149], [9.017, 4.435, 20.435], [7.812, 4.093, 24.578], [2.234, 2.343, 22.761], [1.95, 3.007, 19.498], [5.273, 7.664, 19.295], [3.406, 8.157, 19.647], [9.514, 2.48, 20.62], [8.918, 6.678, 19.602], [2.562, 0.592, 24.575], [8.275, 0.603, 17.35], [2.128, 6.423, 16.392], [7.887, 2.207, 19.375], [7.484, 2.345, 22.762], [3.706, 5.843, 24.15], [3.707, 9.342, 24.149], [6.371, 4.095, 23.051], [1.33, 0.659, 20.869], [0.229, 5.859, 20.114], [7.722, 0.063, 19.247], [2.234, 9.343, 22.761], [0.011, 2.466, 18.94], [4.472, 7.507, 17.388], [6.331, 3.357, 17.705], [2.316, 2.547, 17.583], [6.341, 9.16, 18.531], [6.35, 4.045, 20.907], [9.141, 0.422, 20.668], [3.935, 4.205, 15.908], [0.174, 9.516, 20.216], [1.121, 0.593, 23.05], [8.958, 2.344, 24.151], [10.253, 4.099, 24.52], [10.207, 2.35, 22.565], [6.487, 7.512, 20.942], [7.812, 7.593, 24.575], [1.122, 7.594, 23.047], [8.957, 9.343, 24.15], [2.562, 7.592, 24.573], [10.206, 9.352, 22.564], [10.205, 5.852, 22.564], [2.405, 7.912, 17.646], [0.508, 7.085, 18.309], [6.028, 0.756, 20.329], [2.1, 4.481, 16.628], [2.234, 5.842, 22.761], [5.822, 2.71, 19.553], [6.371, 7.593, 23.049], [0.939, 4.007, 20.974], [6.371, 0.593, 23.049], [2.619, 9.243, 16.119], [7.484, 5.842, 22.763], [10.253, 7.598, 24.52], [0.621, 3.742, 15.56], [3.707, 2.342, 24.151], [4.956, 2.349, 22.567], [5.002, 4.097, 24.522], [5.003, 0.595, 24.522], [4.955, 5.852, 22.566], [3.979, 0.203, 17.94], [3.826, 2.442, 19.884], [5.242, 9.508, 16.627], [9.112, 9.082, 18.989], [3.662, 10.47, 20.326], [8.475, 5.549, 17.089], [3.235, 8.309, 12.456], [2.963, 5.591, 11.53], [8.758, 3.164, 17.305], [1.446, 9.734, 18.582], [5.961, 5.52, 16.502], [4.744, 2.651, 14.361], [1.711, 4.852, 18.739], [3.08, 9.772, 13.966], [7.249, 1.484, 12.963], [6.787, 7.77, 15.812], [6.132, 0.716, 15.289], [9.458, 8.859, 16.302], [0.213, 0.786, 16.377], [0.889, 2.318, 13.734]]}, "structure_after_r2SCAN": {"cell_angstrom": [10.5, 10.5, 30.0], "elements": "O Si O Si O O O Si Si Si Si O O O O O O O Si O O O O O O O O Si Si O O O Si Si Si Si O O O O O Si O Si Si O O Si O O O Si Si Si O O Si O O O O O O O O O O Si Si O O Si O O O Hf Hf O O O O Hf Hf O O Hf O O O Hf Hf O Hf O O O O O O Hf Hf Hf O Hf Hf O O O O O O O O O Hf Hf Hf O O O O Hf Hf O O O Hf O O Hf O Hf Hf O Hf O O O O Hf O O O O O O Lu O La O O La La O La La O Lu O O O O O La", "tags": "00011100100010000111001100100010110000110000111000011111110011111011111012211122112222122111112111222211121111111112222122222211112121212212222211111111111111111111", "positions_angstrom": [[5.39, 8.342, 6.056], [2.246, 3.444, 6.14], [2.34, 6.485, 8.124], [3.652, 8.98, 11.013], [7.73, 2.988, 10.673], [9.033, 0.792, 14.605], [1.194, 2.421, 5.422], [0.856, 8.887, 6.638], [7.712, 4.541, 10.299], [4.861, 2.137, 6.754], [2.404, 6.354, 6.495], [0.125, 1.775, 7.747], [6.514, 7.031, 13.166], [1.341, 10.381, 6.201], [5.27, 7.155, 8.371], [6.27, 3.005, 6.766], [5.158, 4.375, 8.614], [3.084, 4.004, 9.996], [0.391, 0.626, 11.057], [6.843, 4.559, 14.034], [3.773, 2.955, 5.847], [7.704, 4.504, 8.65], [9.017, 5.328, 10.805], [0.885, 4.645, 11.872], [3.962, 6.274, 6.126], [1.108, 8.76, 8.236], [2.707, 8.049, 10.076], [6.443, 4.4, 7.619], [5.823, 9.786, 6.669], [7.312, 9.922, 6.081], [7.637, 0.362, 10.599], [1.628, 7.661, 5.9], [9.689, 10.754, 16.024], [8.088, 1.657, 11.442], [0.986, 2.712, 8.727], [5.941, 8.342, 9.227], [6.418, 5.698, 6.627], [5.719, 9.681, 8.298], [3.461, 0.076, 10.755], [7.455, 9.525, 13.464], [4.353, 1.982, 8.305], [0.433, 1.247, 6.244], [5.031, 0.62, 6.196], [8.786, 10.09, 6.633], [7.509, 0.533, 14.061], [5.152, 8.486, 10.616], [4.646, 5.07, 12.895], [1.553, 7.498, 9.137], [9.752, 8.802, 6.37], [9.444, 0.815, 5.781], [1.853, 4.984, 5.804], [3.96, 1.413, 11.618], [0.069, 5.033, 10.543], [6.226, 5.462, 12.836], [1.26, 0.286, 12.374], [9.709, 1.639, 11.69], [6.568, 8.325, 14.135], [4.94, 2.345, 10.69], [0.121, 3.906, 9.374], [8.699, 10.322, 8.249], [7.568, 8.409, 9.615], [6.56, 5.233, 11.223], [4.712, 0.704, 12.862], [0.647, 6.516, 10.042], [1.197, 1.594, 9.971], [2.088, 3.343, 7.738], [3.021, 2.517, 12.406], [8.496, 9.784, 9.744], [4.332, 3.196, 9.41], [10.01, 9.85, 10.429], [5.096, 8.926, 14.454], [5.295, 6.881, 6.769], [6.548, 6.224, 18.695], [8.245, 0.959, 24.325], [7.917, 9.709, 22.512], [7.809, 6.086, 20.252], [9.522, 7.691, 17.454], [1.217, 7.988, 20.651], [10.686, 0.964, 24.274], [5.389, 9.716, 22.316], [3.029, 1.418, 14.941], [2.506, 0.891, 16.833], [1.555, 4.459, 22.801], [2.994, 4.458, 24.327], [5.436, 7.964, 24.274], [9.391, 6.209, 23.901], [9.428, 4.768, 20.129], [8.245, 4.459, 24.329], [2.668, 2.709, 22.513], [2.361, 3.338, 19.298], [5.664, 7.969, 19.091], [3.802, 8.48, 19.46], [9.897, 2.806, 20.394], [9.321, 7.051, 19.422], [2.995, 0.958, 24.327], [8.706, 0.932, 17.154], [2.491, 6.7, 16.167], [8.268, 2.522, 19.168], [7.917, 2.711, 22.514], [4.14, 6.209, 23.902], [4.141, 9.708, 23.901], [6.805, 4.461, 22.802], [1.741, 1.024, 20.623], [0.623, 6.197, 19.892], [8.108, 0.382, 19.026], [2.667, 9.709, 22.512], [0.415, 2.778, 18.734], [4.814, 7.717, 17.226], [6.684, 3.668, 17.51], [2.654, 2.823, 17.397], [6.702, 9.478, 18.308], [6.775, 4.386, 20.676], [9.532, 0.761, 20.443], [4.249, 4.428, 15.729], [0.546, 9.858, 20.009], [1.554, 0.959, 22.801], [9.391, 2.71, 23.902], [10.686, 4.465, 24.271], [10.64, 2.716, 22.317], [6.904, 7.87, 20.704], [8.246, 7.959, 24.326], [1.555, 7.96, 22.799], [9.39, 9.709, 23.901], [2.995, 7.958, 24.325], [10.639, 9.718, 22.315], [10.639, 6.218, 22.316], [2.758, 8.137, 17.492], [0.853, 7.346, 18.064], [6.44, 1.078, 20.17], [2.431, 4.764, 16.42], [2.667, 6.208, 22.512], [6.223, 3.034, 19.363], [6.805, 7.959, 22.801], [1.353, 4.372, 20.74], [6.804, 0.959, 22.8], [3.0, 9.49, 16.027], [7.918, 6.208, 22.515], [10.686, 7.964, 24.272], [0.909, 4.002, 15.412], [4.14, 2.708, 23.903], [5.39, 2.715, 22.318], [5.435, 4.463, 24.274], [5.436, 0.961, 24.273], [5.389, 6.218, 22.317], [4.333, 0.522, 17.762], [4.233, 2.767, 19.663], [5.507, 9.753, 16.454], [9.487, 9.404, 18.787], [4.079, 10.79, 20.142], [8.857, 5.844, 16.916], [3.26, 8.369, 12.435], [2.977, 5.624, 11.544], [9.174, 3.537, 17.109], [1.779, 10.016, 18.367], [6.246, 5.754, 16.317], [4.986, 2.791, 14.214], [2.153, 5.182, 18.512], [3.274, 9.895, 13.886], [7.349, 1.661, 12.886], [7.108, 7.985, 15.634], [6.415, 0.864, 15.199], [9.814, 9.159, 16.106], [0.585, 1.065, 16.014], [1.054, 2.401, 13.674]]}, "run_times": ["melt and quench of 2 cells with the learned potential PET-MAD, 64 runs (164 atoms): 2,238 to 6,788 s each on 4 vCPUs (AMD EPYC, Intel Xeon).", "r²SCAN relaxation, 128 runs (164 atoms): 142 to 1,430 s each on 16 vCPUs (AMD EPYC, Intel Xeon).", "HSE06 single point, 4 runs (164 atoms): 454 to 847 s each on 16 vCPUs (AMD EPYC, Intel Xeon)."]}